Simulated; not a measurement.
{"formula": "BaSrSi", "space_group": "Pnma", "property": "phonon spectrum", "method": {"name": "harmonic phonons by finite displacements in r²SCAN", "program": "The DFT code for the forces and phonopy 4.13 for the interpolation, with our own scripts for the force constants and sums", "known_error": "In our tests of r²SCAN on insulators without moments, the highest optical frequency at Γ, without any longitudinal shift, was typically 1.3% from the measured one (91 crystals) and the entropy at 298 K 1.2% (62), with nine in ten within about 6 and 4%, but one soft polar mode was 30% too low."}, "notes": ["The force constants are from frozen waves at 8 distinct wavevectors, on a superlattice that is at least 10 Å across.", "The LO–TO splitting is from Born charges and ε∞ found by perturbation theory with r²SCAN.", "The optical frequencies at Γ are without the shift of the longitudinal modes.", "The sums over the modes are given whether or not the crystal survives to each temperature, and leave out anharmonicity and thermal expansion.", "An instability between the calculated wavevectors could be missed, as could a weak one to a uniform strain.", "The Debye temperature is that of a Debye spectrum with the same mean frequency, and can lie far from the usual one, which rests on the sound waves.", "The dispersion's lines are in the reciprocal axes of the conventional cell, and run from Γ up to the wave that doubles the primitive cell. A point with * is interpolated, which is least sure for the lowest branches, and can make a real mode imaginary. At ζ = 0 the longitudinal modes have their shift for that direction.", "Wavevectors q are in the reciprocal axes of the conventional cell."], "values": {"has_imaginary_modes": false, "highest_frequency_cm-1": 235, "optical_frequencies_at_gamma_cm-1": [42, 48, 53, 56, 61, 61, 65, 69, 76, 77, 82, 86, 88, 93, 100, 102, 103, 105, 110, 114, 118, 160, 166, 170, 172, 174, 176, 179, 192, 195, 200, 222, 225], "highest_longitudinal_frequency_at_gamma_cm-1": 235, "frequencies_at_zone_boundary_cm-1": {"q = (0, 0, 1/2)": [23, 23, 30, 30, 47, 47, 63, 63, 72, 72, 72, 72, 79, 79, 87, 87, 89, 89, 98, 98, 108, 108, 116, 116, 163, 163, 170, 170, 178, 178, 188, 188, 209, 209, 233, 233], "q = (1/2, 1/2, 0)": [29, 29, 29, 29, 65, 65, 65, 65, 67, 67, 67, 67, 77, 77, 77, 77, 97, 97, 97, 97, 119, 119, 119, 119, 165, 165, 165, 165, 197, 197, 197, 197, 210, 210, 210, 210], "q = (1/2, 0, 0)": [32, 32, 38, 38, 39, 39, 61, 61, 61, 61, 73, 73, 80, 80, 82, 82, 88, 88, 99, 99, 104, 104, 114, 114, 168, 168, 173, 173, 177, 177, 195, 195, 209, 209, 225, 225], "q = (1/2, 1/2, 1/2)": [34, 34, 34, 34, 58, 58, 58, 58, 68, 68, 68, 68, 82, 82, 82, 82, 97, 97, 97, 97, 116, 116, 116, 116, 165, 165, 165, 165, 191, 191, 191, 191, 214, 214, 214, 214], "q = (1/2, 0, 1/2)": [36, 36, 38, 38, 46, 46, 58, 58, 62, 62, 71, 71, 82, 82, 87, 87, 94, 94, 96, 96, 98, 98, 111, 111, 168, 168, 169, 169, 177, 177, 187, 187, 213, 213, 230, 230], "q = (0, 1/2, 1/2)": [41, 41, 51, 51, 56, 56, 61, 61, 64, 64, 69, 69, 86, 86, 90, 90, 95, 95, 99, 99, 106, 106, 118, 118, 170, 170, 171, 171, 185, 185, 192, 192, 209, 209, 216, 216], "q = (0, 1/2, 0)": [43, 43, 51, 51, 52, 52, 52, 52, 63, 63, 74, 74, 85, 85, 89, 89, 95, 95, 105, 105, 106, 106, 120, 120, 167, 167, 175, 175, 182, 182, 204, 204, 207, 207, 209, 209]}, "dispersion_cm-1": {"(ζ, 0, 0)": {"ζ = 0": [0, 0, 0, 42, 48, 53, 58, 61, 61, 65, 69, 76, 77, 84, 86, 88, 93, 100, 102, 103, 105, 110, 114, 117, 166, 170, 172, 174, 176, 179, 192, 195, 200, 210, 222, 226], "ζ = 1/4*": [18, 21, 29, 43, 43, 43, 57, 60, 66, 67, 68, 71, 76, 79, 88, 90, 92, 93, 100, 101, 101, 110, 112, 115, 166, 171, 171, 175, 176, 178, 193, 197, 201, 211, 224, 226], "ζ = 1/2": [32, 32, 38, 38, 39, 39, 61, 61, 61, 61, 73, 73, 80, 80, 82, 82, 88, 88, 99, 99, 104, 104, 114, 114, 168, 168, 173, 173, 177, 177, 195, 195, 209, 209, 225, 225]}, "(0, ζ, 0)": {"ζ = 0": [0, 0, 0, 42, 48, 53, 56, 61, 61, 65, 69, 76, 77, 82, 86, 88, 99, 100, 102, 103, 105, 110, 114, 117, 160, 170, 172, 174, 176, 179, 192, 195, 200, 219, 222, 225], "ζ = 1/4*": [28, 32, 44, 47, 49, 53, 55, 59, 60, 65, 72, 73, 82, 84, 90, 91, 91, 99, 105, 107, 109, 110, 111, 117, 162, 170, 172, 178, 180, 187, 188, 198, 199, 216, 217, 219], "ζ = 1/2": [43, 43, 51, 51, 52, 52, 52, 52, 63, 63, 74, 74, 85, 85, 89, 89, 95, 95, 105, 105, 106, 106, 120, 120, 167, 167, 175, 175, 182, 182, 204, 204, 207, 207, 209, 209]}, "(0, 0, ζ)": {"ζ = 0": [0, 0, 0, 42, 50, 53, 56, 61, 61, 65, 69, 76, 77, 82, 86, 88, 93, 101, 102, 103, 105, 110, 114, 118, 160, 166, 172, 172, 174, 176, 179, 195, 200, 222, 225, 235], "ζ = 1/4*": [11, 15, 27, 35, 43, 53, 56, 66, 67, 69, 70, 76, 76, 81, 85, 86, 95, 95, 97, 101, 107, 109, 116, 117, 160, 167, 167, 172, 177, 179, 181, 193, 202, 216, 230, 235], "ζ = 1/2": [23, 23, 30, 30, 47, 47, 63, 63, 72, 72, 72, 72, 79, 79, 87, 87, 89, 89, 98, 98, 108, 108, 116, 116, 163, 163, 170, 170, 178, 178, 188, 188, 209, 209, 233, 233]}}, "density_of_states": {"bin_width_cm-1": 20, "percent_of_modes": [0, 7, 13, 15, 17, 14, 0, 0, 13, 9, 8, 3]}, "mean_frequency_cm-1": 114, "mean_frequency_by_element_cm-1": {"Ba": 77, "Sr": 84, "Si": 180}, "debye_temperature_of_the_mean_frequency_K": 218, "widest_gap_cm-1": 39, "branch_groups": [{"branches": 24, "range_cm-1": [0, 121], "kinetic_energy_percent": {"Sr": 48, "Ba": 47}}, {"branches": 12, "range_cm-1": [160, 235], "kinetic_energy_percent": {"Si": 91}}], "zero_point_energy_meV_per_atom": 21.1, "vibrational_free_energy_meV_per_atom": {"50 K": 20, "100 K": 12, "200 K": -17, "298 K": -57, "600 K": -225, "1000 K": -508}, "vibrational_entropy_J_per_K_mol_atoms": {"50 K": 8.4, "100 K": 19.6, "200 K": 34.7, "298 K": 44.2, "600 K": 61.3, "1000 K": 74.0}, "isochoric_heat_capacity_J_per_K_mol_atoms": {"50 K": 12.4, "100 K": 19.6, "200 K": 23.3, "298 K": 24.2, "600 K": 24.7, "1000 K": 24.9}, "isochoric_specific_heat_at_298_K_J_per_g_K": 0.287, "mean_on_site_force_constant_N_per_m": {"Ba": 58, "Sr": 42, "Si": 56}, "rms_displacement_along_one_axis_at_298_K_Å": {"Ba": 0.134, "Sr": 0.147, "Si": 0.134}, "rms_displacement_along_one_axis_at_0_K_Å": {"Ba": 0.045, "Sr": 0.052, "Si": 0.062}, "rms_displacement_by_axis_at_298_K_Å": {"Ba": {"a": 0.156, "b": 0.121, "c": 0.121}, "Sr": {"a": 0.133, "b": 0.164, "c": 0.144}, "Si": {"a": 0.143, "b": 0.133, "c": 0.126}}}, "structure": {"cell": {"a": 8.121, "b": 5.326, "c": 10.083}, "sites": [["Ba", "4c", 0.1496, 0.25, 0.0822], ["Sr", "4c", 0.0128, 0.25, 0.6653], ["Si", "4c", 0.2355, 0.25, 0.4001]], "relaxed_in": "r²SCAN", "starting_structure": "a calculated one from the Alexandria database"}, "ground_state": {"method": "r²SCAN", "program": "dft", "energy_above_hull_meV_per_atom": 62, "magnetic_order": "none"}, "notes_on_the_results": {"notes": ["The zone's boundary is listed only where a wave doubles the cell. The softest mode there has 45% of its kinetic energy on Ba, 43% on Sr and 12% on Si, and moves the atoms mostly along b.", "The remaining notes are on the crystal's structure and ground state.", "The crystal lies 62 meV per atom above another structure of this formula, one built by analogy with a form of BaCaSi, in space group Pnma too but with its atoms arranged differently.", "At its size, the gap in r²SCAN is typically 20 to 40% too narrow, by our tests, and can be under half the real one."]}, "run_times": {"this_property": ["r²SCAN single point (12 atoms, 128 k-points): 18 s on 4 vCPUs (AMD EPYC).", "r²SCAN single point, 50 runs: from 12 s (12 atoms, 128 k-points) to 49 s (24 atoms, 64 k-points) on 16 vCPUs, summing to 27 min.", "r²SCAN DFPT permittivity and Born charges with their ground state (12 atoms, 90 k-points, further k-points of its own for the field's response): 64 s on 16 vCPUs (AMD EPYC).", "phonopy, phonon spectrum and thermal properties from given force constants (12 atoms): 3 s on 4 vCPUs (Intel Xeon).", "phonopy, phonon density of states from given force constants (12 atoms): 2 s on 4 vCPUs (Intel Xeon).", "phonopy, phonon dispersion from given force constants (12 atoms): 1 s on 4 vCPUs (Intel Xeon).", "Together these used 7.6 vCPU-hours."]}}